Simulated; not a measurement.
{"formula": "Li2MnScS4", "space_group": "P2/m", "property": "relaxed structure and formation energy", "method": {"name": "r²SCAN", "program": "dft", "known_error": "On magnetic metals in our tests, it missed measured formation enthalpies by 0.08 eV per atom and volumes by 2% on average. Its competing phases and elements may have used any of our builds. Put on one zero, their energies agreed within 0.13 meV per atom in nine of ten, but about one magnetic run in fifty ended in another state."}, "notes": ["A learned potential took the relaxation's first steps, and DFT finished it. No distortion of lower symmetry was looked for, except any that an order of spins or orbitals brings, so the crystal may be unstable against one.", "The hull is built from a list of measured and predicted phases of these elements, in the same method. Most of those were relaxed by a learned potential and then loosely by DFT, which in a few left the potential's cell as it was.", "In our tests the cohesive energies of 22 transition metals missed by 0.4 eV per atom on average, and a compound carries its elements' errors in proportion.", "The states at the Fermi level are averaged over about 0.1 eV.", "A label such as Li1 counts that element's sites, in the structure's order.", "Our list of phases has no other structure of this formula, so none was compared.", "Without a U, r²SCAN can turn an insulating sulfide or selenide with moments into a metal, as r²SCAN did GaV₄S₈ in our tests, though most such metals had no gap in HSE06 either.", "r²SCAN can give a metal moments that are too large, or that the real one lacks, and can choose the wrong order."], "structure": {"cell": {"a": 6.211, "b": 3.639, "c": 6.382, "beta": 108.58}, "sites": [["Li", "1a", 0, 0, 0], ["Li", "1e", 0.5, 0.5, 0], ["Mn", "1f", 0, 0.5, 0.5], ["Sc", "1g", 0.5, 0, 0.5], ["S", "2m", 0.239, 0, 0.7368], ["S", "2n", 0.2417, 0.5, 0.2658]], "relaxed_in": "r²SCAN", "before_relaxation": {"source": "a calculated one from the Alexandria database", "space_group": "P2/m", "cell": {"a": 6.205, "b": 3.636, "c": 6.398, "beta": 108.62}, "sites": [["Li", "1a", 0, 0, 0], ["Li", "1e", 0.5, 0.5, 0], ["Mn", "1f", 0, 0.5, 0.5], ["Sc", "1g", 0.5, 0, 0.5], ["S", "2m", 0.2367, 0, 0.7357], ["S", "2n", 0.2407, 0.5, 0.265]]}}, "values": {"formation_energy_eV_per_atom": -1.565, "energy_above_hull_meV_per_atom": 29, "cohesive_energy_eV_per_atom": 4.34, "band_gap_eV": 0.0, "states_at_fermi_level_per_eV_per_atom": 0.2, "unenhanced_sommerfeld_coefficient_mJ_per_K2_per_mol_of_atoms": 0.47, "density_g_per_cm3": 2.94, "volume_Å3_per_atom": 17.09, "magnetic_order": "ferromagnetic", "kind_of_order_is_decided_in_this_method": true, "net_moment_μB_per_formula_unit": 4.0, "dimensions_of_bonding": 3, "is_polar": false, "nearest_neighbours_Å": {"Mn–S": 2.43, "Sc–S": 2.54, "Li–S": 2.57}, "neighbours": {"Li1": "6 S (2 at 2.57 and 4 at 2.61 Å) [LiS₆ octahedron, angles 85 to 95°]", "Li2": "6 S (4 at 2.65 and 2 at 2.68 Å) [LiS₆ octahedron, angles 87 to 93°]", "Mn": "6 S (2 at 2.43 and 4 at 2.52 Å) [MnS₆ octahedron]", "Sc": "6 S (2 at 2.54 and 4 at 2.57 Å) [ScS₆ octahedron, angles 87 to 93°]", "S1": "2 Mn at 2.52 Å, 1 Sc at 2.54 Å and 3 Li (1 at 2.57 and 2 at 2.65 Å)", "S2": "1 Mn at 2.43 Å, 2 Sc at 2.57 Å and 3 Li (2 at 2.61 and 1 at 2.68 Å)"}, "shortest_distances_of_other_pairs_Å": {"Li–Li": 3.6, "Mn–Sc": 3.6, "Mn–Mn": 3.64, "Sc–Sc": 3.64, "Li–Mn": 3.67, "Li–Sc": 3.67}, "lowest_mixture_of_other_formulas": [{"formula": "LiMnS2", "space_group": "Pnnm", "share_of_atoms": 0.5, "formation_energy_eV_per_atom": -1.166, "structure_is_from": "our own calculations"}, {"formula": "LiScS2", "space_group": "R-3m", "share_of_atoms": 0.5, "formation_energy_eV_per_atom": -2.023, "structure_is_from": "the Materials Project"}], "energy_above_that_mixture_meV_per_atom": 29}, "notes_on_the_results": {"notes": ["Through its 6 S, Li1 shares edges with 6 Li, 4 Mn and 2 Sc, and corners with 6 Sc. Through its 6 S, Li2 shares edges with 6 Li, 2 Mn and 4 Sc, and corners with 6 Mn. Through its 6 S, Mn shares edges with 6 Li, 2 Mn and 4 Sc, and corners with 6 Li. Through its 6 S, Sc shares edges with 6 Li, 4 Mn and 2 Sc, and corners with 6 Li.", "The formation energy is relative to bcc Li, antiferromagnetic δ-Mn (lower in r²SCAN than its usual form), hcp Sc (ferromagnetic in r²SCAN, unlike the real metal; the moments lower that metal by about 40 meV per Sc atom) and orthorhombic S₈.", "It has no gap, as the valence and conduction bands overlap, by at least 0.53 eV."]}, "run_times": {"relaxation_and_ground_state": ["The learned potential PET-OMat, first guess at the structure, which DFT may not use (8 atoms): 7 s on 4 vCPUs (AMD EPYC).", "r²SCAN single point (8 atoms, 80 k-points, spin-polarised): 14 s on 4 vCPUs (Intel Xeon).", "r²SCAN single point, 19 runs (spin-polarised): from 6 s (8 atoms, 392 k-points, light settings) to 63 s (32 atoms, 168 k-points) on 16 vCPUs, summing to 6.0 min.", "r²SCAN relaxation, 4 runs (spin-polarised): from 15 s (8 atoms, 294 k-points, 6 steps) to 30 s (8 atoms, 672 k-points, 5 steps) on 16 vCPUs (Intel Xeon), summing to 91 s.", "r²SCAN single point with band energies, 4 runs (8 atoms, 672 k-points, spin-polarised): from 14 s (bands at 33 k-points) to 22 s (bands at 446 k-points) on 16 vCPUs (Intel Xeon), summing to 71 s.", "Together these used 2.4 vCPU-hours."]}}